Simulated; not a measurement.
{"film": "amorphous Nb₂O₅", "guest": "Cs", "method": "Plane-wave PAW DFT in our DFT code, at Γ, in fixed periodic cells with one added atom of the guest. Many starts were proposed by a learned potential, and r²SCAN found every structure here, with a cutoff of 330 eV, coarse grids and a held total spin. Energies are single points at those structures, with a free spin and the program's search for lower electronic states, in r²SCAN, r²SCAN+rVV10 and PBEsol at 570 eV, and in HSE06 and DD-PBE0 at 510 eV. (The cutoffs are smooth, and the program's warnings quote their upper ends, 10% higher.) Another method may prefer another site, spin or path than r²SCAN's. DD-PBE0 is PBE0 with 1/ε∞ of exact exchange, here 0.21. A full shell with a wide gap was tested for a magnetic state only in r²SCAN. There is no spin–orbit coupling, and no thermal or zero-point term. A cell's highest filled and lowest empty Kohn–Sham levels are given where they lie at the guest, shifted for its images, which can put them outside the gap.", "cells": "The film is modelled by 6 periodic cells, with no surface, which were chosen from 8 for a low energy and a wide gap. First the learned potential PET-MAD-S 1.6 quenched them from the melt at a median rate of about 60 K/ps, with springs to keep hot anions from pairing. r²SCAN, in an earlier build of our DFT code, then aged each by keeping whichever of over 100 local disturbances lowered it, and r²SCAN+rVV10 relaxed it to zero stress. This record uses 2 of them.", "check_against_measurements": "We found no measured energy of solution or charge level to check these against. Ten ions' bonds in silica, two silicate glasses and As₂Se₃ were a mean of 3.7% from those in X-ray absorption, and mostly too long, which missed our mark of 3%. The measured ions have compensating charges nearby, which these lack, and six are in a glass of another composition.", "known_errors": "Cells scatter by a median 0.14 eV, and in 10 trials another seed's first search moved the stablest energy by a mean of 0.15 eV (each about 6% of a typical one), and at worst by 0.65 eV. In cells four times as large, 9 energies at charge +1 moved by a mean of 0.02 eV (about 1%), 16 at +2 by 0.10 eV (2%), and 10 at higher charges by 0.25 eV (5%), and at worst by 0.53 eV. About a tenth of charged sites have a potential that is centred away from the guest, and can be further off. VASP's r²SCAN, at the same structures, differed from 21 energies of solution by a mean of 0.04 eV (1.5%). A search twice as hard found a site over 0.1 eV lower for 16 of 81 charges, and ended that much higher for 3. Real films have rarer and deeper sites, and other defects, than a few small cells do, and their density may differ.", "film_alone": {"atoms_in_a_cell": {"Nb": 30, "O": 75}, "density_g_per_cm3": 4.68, "r²SCAN_permittivity_at_Γ_as_a_median_of_three_cells": {"static": 28.26, "optical": 4.8}, "gap_at_Γ_eV": {"r²SCAN": 3.12, "r²SCAN+rVV10": 3.12, "PBEsol": 2.72, "HSE06": 4.12, "DD-PBE0": 4.53}}, "definitions": "An energy of solution is that of moving one atom from its own crystal (bcc Cs, relaxed in each semilocal method on a dense mesh), or from the vacuum, to the lowest site found in a cell. Any electrons go to or from the middle of that method's gap. A real contact sets another Fermi level, and each eV higher adds the charge × 1 eV, so a negative energy needn't mean that the metal dissolves. A charge is the whole cell's, and needn't be the guest's oxidation state. Its images are corrected by Kumagai and Oba's scheme. Charges from 0 to +1 were tried. A learned potential relaxed over 100 starts in a cell, in its voids and its bonds, and at each charge r²SCAN relaxed the lowest few and some others. The guest replaces no atom, so a slow reaction with the film could end lower. A charge has values only if r²SCAN leaves no loose electron, hole or spin in the film in at least half of the cells, though the film's own bonds may take up or give a pair of electrons. A level under 0 or over the gap lies in a band. Two of the film's atoms count as bonded up to 0.33 Å over their covalent radii's sum, unless both are Si, Ge, B or P and they share two or more N, O or C neighbours. A bond is listed as broken or made only if their distance also changes by over 0.5 Å, and a metal's contacts with metals, Si or Ge aren't listed.", "stablest_charge_at_mid-gap": {"r²SCAN": "+1", "r²SCAN+rVV10": "+1", "PBEsol": "+1", "HSE06": "+1", "DD-PBE0": "+1"}, "its_mean_energy_of_solution_eV": {"from_its_crystal": {"r²SCAN": -3.62, "r²SCAN+rVV10": -4.09, "PBEsol": -3.47}, "from_the_free_atom": {"r²SCAN": -4.3, "r²SCAN+rVV10": -4.86, "PBEsol": -4.25, "HSE06": -3.8, "DD-PBE0": -3.79}}, "references'_moments_μB": {"the_free_atom": 1.0}, "methods_agree_on": {"the_sign_from_its_crystal": true, "the_sign_from_the_free_atom": true}, "by_charge": {"+1": {"mean_from_its_crystal_eV": {"r²SCAN": -3.62, "r²SCAN+rVV10": -4.09, "PBEsol": -3.47}, "mean_from_the_free_atom_eV": {"r²SCAN": -4.3, "r²SCAN+rVV10": -4.86, "PBEsol": -4.25, "HSE06": -3.8, "DD-PBE0": -3.79}, "r²SCAN_lowest_sites": {"cell 1": {"from_its_crystal_eV": -3.63, "charge_correction_in_that_eV": 0.15, "film's_bonds_changed": {"broken": {"Nb–O": 2}, "made": {"Nb–O": 2}}, "neighbours_Å": "O 2.84, O 2.85, O 2.95, O 2.96, O 3.00, O 3.15, O 3.24, O 3.28, O 3.29, O 3.47, O 3.48", "guest's_Bader_charge_e": 0.89, "cell's_moment_μB": 0, "atoms_within_3.6_Å_of_the_guest_xyz": "O -1.61 0.69 2.23; O 2.16 1.86 -0.06; O 1.25 -2.66 -0.29; O -1.75 1.52 -1.84; O -2.95 -0.43 0.35; O 2.81 -0.50 -1.35; O -1.51 -2.85 0.26; O -0.27 -2.14 2.47; O -0.16 3.26 -0.45; O 0.68 0.38 3.38; O 0.78 1.79 -2.87; Nb 1.39 2.98 -1.41"}, "cell 2": {"from_its_crystal_eV": -3.61, "charge_correction_in_that_eV": 0.14, "film's_bonds_changed": {"broken": {"Nb–O": 6}, "made": {"Nb–O": 11}}, "neighbours_Å": "O 2.75, O 2.97, O 3.01, O 3.02, O 3.03, O 3.07, O 3.28, O 3.58", "guest's_Bader_charge_e": 0.9, "cell's_moment_μB": 0, "atoms_within_3.6_Å_of_the_guest_xyz": "O -1.20 2.25 1.02; O 1.82 -2.35 0.07; O -2.61 -0.50 1.41; O -2.49 -0.72 -1.54; O 2.98 0.19 -0.51; O 1.70 2.43 -0.79; O -0.36 0.88 3.13; Nb 2.73 -1.74 -1.36; O 2.25 -0.31 -2.75; O -0.58 -0.80 -3.44"}}}}, "charges_with_no_value": {"0": "In r²SCAN an electron lies in the film, away from the guest, in most or all of the cells."}, "run_times": ["the guest's starting places, by geometry alone, 2 runs: 5 to 9 s each on 4 vCPUs (AMD EPYC 9755).", "relaxations with a learned potential, and not DFT, 8 runs (106 atoms): 5 to 31 s each on one shared H100.", "relaxations at each charge, in r²SCAN at the searches' cutoff, in our DFT code, 2 runs (106 atoms): 41 to 46 s each on one H100.", "single points in r²SCAN, then r²SCAN+rVV10, then PBEsol, with the search for lower states, in our DFT code, 4 runs (105 to 106 atoms): 90 to 180 s each on 8 vCPUs (AMD EPYC, AMD EPYC 9755, Intel Xeon).", "single points in HSE06, then DD-PBE0, with the search for lower states, in our DFT code, 2 runs (105 atoms): 14 to 19 s each on one H200.", "single points in HSE06, then DD-PBE0, with the search for lower states, in our DFT code, 2 runs (106 atoms): 15 to 16 s each on one H100.", "relaxations of the film with the guest taken out, in r²SCAN at the searches' cutoff, in our DFT code, 2 runs (105 atoms): 64 to 90 s each on 4 vCPUs (AMD EPYC 9755).", "single points in r²SCAN, with the search for lower states, in our DFT code, 2 runs (105 atoms): 96 to 144 s each on 8 vCPUs (AMD EPYC 9755).", "relaxations at each charge, in r²SCAN at the searches' cutoff, in our DFT code: 1 s on 4 vCPUs (AMD EPYC 9755).", "the free atom in r²SCAN, in our DFT code (1 atoms): 30 s on 8 vCPUs (AMD EPYC).", "the free atom in r²SCAN+rVV10, in our DFT code (1 atoms): 37 s on 8 vCPUs (AMD EPYC).", "the free atom in PBEsol, in our DFT code (1 atoms): 22 s on 8 vCPUs (AMD EPYC).", "the free atom in HSE06, in our DFT code (1 atoms): 32 s on 8 vCPUs (AMD EPYC).", "the free atom in DD-PBE0, in our DFT code (1 atoms): 52 s on 8 vCPUs (AMD EPYC 9755).", "the guest's own crystal, relaxed in r²SCAN, in our DFT code (1 atoms): 26 s on 8 vCPUs (AMD EPYC).", "the guest's own crystal, relaxed in r²SCAN+rVV10, in our DFT code (1 atoms): 19 s on 8 vCPUs (AMD EPYC).", "the guest's own crystal, relaxed in PBEsol, in our DFT code (1 atoms): 12 s on 8 vCPUs (AMD EPYC)."]}